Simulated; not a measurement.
{"formula": "BaReH9", "space_group": "Cmcm", "property": "Bader charges", "method": {"name": "r²SCAN, with Bader's analysis of the density", "program": "our DFT code", "known_error": "In our tests on over 100 crystals, our DFT code's and VASP's mean charges of an element differed by 0.01 e in the median, and by about 0.3 e at most, in perchlorates, where our DFT code's match a calculation with all the electrons."}, "notes": ["Sites are numbered by element in the order of the structure's list, and are given only where an element's atoms differ by 0.05 e or more.", "A Bader charge is not an oxidation state: in a salt it's usually smaller, and in an alloy it also counts how the atoms share the space.", "Our own script averages the atoms' charges, and gives any maximum of the density on a bond between two like atoms of a non-metal or metalloid to those atoms.", "The values leave out spin–orbit coupling.", "The remaining notes are on the crystal's structure and ground state.", "The gap in r²SCAN is typically 20 to 30% too narrow, by our tests.", "With spin–orbit coupling a gap in r²SCAN is usually too narrow, so it needn't be nearer the real one than the gap without."], "values": {"mean_charges_e": {"Ba": 1.6, "Re": 1.25, "H": -0.32}, "charges_of_unlike_sites_e": {"H1": -0.29, "H2": -0.29, "H3": -0.35, "H4": -0.32}, "mean_basin_volumes_Å3": {"Ba": 26.2, "Re": 13.4, "H": 8.2}}, "structure": {"cell": {"a": 5.287, "b": 9.145, "c": 9.363}, "sites": [["Ba", "4a", 0, 0, 0], ["Re", "4c", 0, 0.3334, 0.25], ["H", "4c", 0, 0.1527, 0.25], ["H", "8f", 0, 0.4234, 0.0946], ["H", "8g", 0.225, 0.4652, 0.25], ["H", "16h", 0.2281, 0.2656, 0.1411]], "relaxed_in": "r²SCAN", "starting_structure": "a calculated one from the Open Quantum Materials Database"}, "ground_state": {"method": "r²SCAN", "program": "our DFT code", "energy_above_hull_meV_per_atom": 0, "magnetic_order": "none"}, "run_times": {"this_property": ["Our DFT code, r²SCAN single point with Bader charges (22 atoms, 180 k-points): 21 s on 4 vCPUs (AMD EPYC)."]}}